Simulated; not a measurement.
{"formula": "La2Rh3IrGe4", "space_group": "P-4m2", "property": "optical response and colour of a metal", "method": {"name": "r²SCAN", "program": "dft", "known_error": "In our tests on 21 metals, its reflectance near 633 nm missed the measured one by 4 percentage points in the median, but by 19 to 28 in copper, TiN and AuAl₂, and in an earlier test by 38 in VN."}, "notes": ["The spectrum is that of independent particles, without local fields or spin–orbit coupling. The free electrons' damping isn't calculated, but taken as 0.1 eV. The transitions between bands are smeared by 0.1 eV, and their lifetimes, which would smooth peaks and dips, are left out.", "A reflectance is a flat surface's at normal incidence, and the colour is that of its mirror reflection in daylight. They and ε are means over polarisations. The film is free-standing and has that mean ε, and the sunlight is AM1.5G. The sphere is far smaller than the wavelength, and a value for a range is a mean over photon energy.", "r²SCAN misplaces the f levels of La, so the transitions from or to them are unreliable.", "The lowest plasmon is taken as the first energy at which ε₁ rises through zero with an ε₂ under 2, or under 5 if that zero is sharp. The strongest peak of energy loss can lie far higher. Over 8 eV ε₁ often grazes zero, so the plasmon can be many eV wide, and another zero could have counted. Its energy hasn't been tested against measurement."], "caution": "The crystal's structure or ground state is in some doubt; see the notes after the results.", "values": {"unscreened_plasma_energy_of_free_electrons_eV": 3.98, "least_unscreened_plasma_energy_over_polarisations_eV": 2.37, "polarisation_of_plasmon_and_onset": "across c", "lowest_plasmon_eV": 15.22, "interband_onset_eV": null, "reflectance_percent": {"450 nm": 44, "550 nm": 44, "633 nm": 49, "650 nm": 51}, "permittivity_at_633_nm": {"ε1": -1.0, "ε2": 14}, "interband_ε2": {"0.5 eV": 54, "0.75 eV": 47, "1 eV": 43, "1.25 eV": 28, "1.5 eV": 18, "2 eV": 13, "3 eV": 11, "5 eV": 8.7}, "plasmonic_quality_−ε1/ε2_at_633_nm": 0.08, "colour_CIELAB": {"L*": 73, "a*": 2, "b*": 1, "C*": 2}, "sunlight_absorbed_by_an_opaque_piece_percent": 44, "daylight_through_a_10_nm_film_percent": 33, "width_of_hyperbolic_range_eV": 0.0, "absorption_of_a_small_sphere_in_water_um2_per_um3": {"400 to 700 nm": 19, "700 to 1350 nm": 6.3}, "mean_interband_ε2_from_800_to_2500_nm": 38}, "structure": {"cell": {"a": 4.289, "c": 10.115}, "sites": [["La", "2g", 0, 0.5, 0.2563], ["Rh", "1a", 0, 0, 0], ["Rh", "2g", 0, 0.5, 0.6256], ["Ir", "1b", 0.5, 0.5, 0], ["Ge", "1c", 0.5, 0.5, 0.5], ["Ge", "1d", 0, 0, 0.5], ["Ge", "2g", 0, 0.5, 0.8714]], "relaxed_in": "r²SCAN", "starting_structure": "a calculated one from the Alexandria database"}, "ground_state": {"method": "r²SCAN", "program": "dft", "energy_above_hull_meV_per_atom": 19, "magnetic_order": "none"}, "notes_on_the_results": {"notes": ["The free electrons' plasma energy is 3.98 eV (4.6 across c and 2.4 along c). The plasmon is given for light polarised across c, where the crystal conducts best. That polarisation's ε₁ first rises through zero at 2.07 eV, but with an ε₂ of 15 that is too damped to count as a plasmon. The lowest zero that is sharp, or has little loss, is the plasmon at 15.22 eV.", "Up to 8 eV, the mean ε₂ of the transitions between bands has local peaks of 56 at 0.6 eV and 9.9 at 4.7 eV. For light polarised across c, the ε₂ of the transitions between bands is already over 1 at 0.3 eV, the lowest energy that is looked at, so no onset is given. A clear window, in which it stays under 1 just above the plasmon, is looked for only where the plasmon lies under 5 eV.", "At 633 nm, depending on the polarisation, it reflects 50% across c and 47% along c, a contrast of 3 points.", "The absorption of a small sphere of it in water has no strong, clear peak between 0.5 and 5 eV, but rises to 51 μm² per μm³ by 5 eV. The sphere's plasmon needs ε₁ near −3.5 and a small ε₂.", "From 0.3 eV, the lowest energy that is looked at, to 0.92 eV, ε₁ is negative for one polarisation and positive for another, and that is the widest of several such stretches. But to count as hyperbolic it has to be larger in size than ε₂ in both, and no such range is 0.05 eV wide. Within that stretch it comes nearest at 0.40 eV, where ε is −81 + 75i across c and 43 + 73i along c.", "The remaining notes are on the crystal's structure and ground state.", "Another structure of this formula, one from the Materials Project in space group P-4m2 too but with its atoms arranged differently, lies 19 meV per atom below the crystal."]}, "run_times": {"this_property": ["r²SCAN single point with independent-particle optics (10 atoms, 294 k-points, 147-point k-mesh for the optics, 175 bands, k·p interpolation between the k-points): 2.0 min on 4 vCPUs (AMD EPYC)."]}}